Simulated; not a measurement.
{"formula": "CaMgB12", "space_group": "P4/mmm", "property": "electric field gradients and quadrupole couplings", "method": {"name": "r²SCAN", "program": "dft", "known_error": "In our tests on 74 crystals, 83 quadrupole couplings of various elements lay typically 10% from the measured ones, and within 25% four times in five, though small ones can be far off."}, "notes": ["The gradients are for atoms at rest. Vzz is the tensor's principal value of largest size. A coupling is the size of eQVzz/h, for the isotope's tabulated quadrupole moment Q (Stone, IAEA, INDC(NDS)-0833, 2021). A site's number counts its element's sites in the structure's order."], "caution": "The crystal's structure or ground state is in some doubt; see the notes after the results.", "values": {"sites": {"Ca": {"Vzz_1e21_V_per_m2": 0.054, "asymmetry": 0.0, "isotope": "43Ca", "quadrupole_coupling_size_MHz": 0.053, "highest_NQR_line_MHz": 0.011}, "Mg": {"Vzz_1e21_V_per_m2": -0.022, "asymmetry": 0.0, "isotope": "25Mg", "quadrupole_coupling_size_MHz": 0.104, "highest_NQR_line_MHz": 0.031}, "B1": {"Vzz_1e21_V_per_m2": -1.22, "asymmetry": 0.0, "Vzz_axis": "along c (towards a neighbouring B)", "isotope": "11B", "quadrupole_coupling_size_MHz": 1.2, "highest_NQR_line_MHz": 0.598}, "B2": {"Vzz_1e21_V_per_m2": -1.44, "asymmetry": 0.0, "Vzz_axis": "along c (towards a neighbouring B)", "isotope": "11B", "quadrupole_coupling_size_MHz": 1.42, "highest_NQR_line_MHz": 0.709}, "B3": {"Vzz_1e21_V_per_m2": -1.33, "asymmetry": 0.01, "Vzz_axis": "at right angles to c (towards a neighbouring B)", "isotope": "11B", "quadrupole_coupling_size_MHz": 1.3, "highest_NQR_line_MHz": 0.652}}}, "structure": {"cell": {"a": 4.118, "c": 8.231}, "sites": [["Ca", "1a", 0, 0, 0], ["Mg", "1b", 0, 0, 0.5], ["B", "2h", 0.5, 0.5, 0.1016], ["B", "2h", 0.5, 0.5, 0.4001], ["B", "8t", 0.2015, 0.5, 0.2517]], "relaxed_in": "r²SCAN", "starting_structure": "a calculated one from the Alexandria database"}, "ground_state": {"method": "r²SCAN", "program": "dft", "energy_above_hull_meV_per_atom": 64, "magnetic_order": "none"}, "notes_on_the_results": {"notes": ["By Löwdin's projections, B1's p orbital along the axis of Vzz holds 0.94 electrons, and the two across it 0.78 each on average; B2's p orbital along the axis of Vzz holds 0.97 electrons, and the two across it 0.81 each on average; B3's p orbital along the axis of Vzz holds 0.95 electrons, and the two across it 0.80 each on average. These counts move charge from anions to cations, so they compare only between sites with like neighbours, and to about 0.03 electron. In our tests an imbalance of under 0.2 electron followed the gradient poorly.", "The remaining notes are on the crystal's structure and ground state.", "In r²SCAN, a gap as narrow as this crystal's is often half the real one, or less."]}, "run_times": {"this_property": ["r²SCAN single point with electric field gradients (14 atoms, 294 k-points): 7 s on 4 vCPUs (AMD EPYC).", "r²SCAN single point (14 atoms, 294 k-points): 8 s on 4 vCPUs (AMD EPYC).", "Together these used 60 vCPU-seconds."]}}